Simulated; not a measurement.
{"material": "amorphous Ta₀.₈Zr₀.₂O₂.₄ on GaN", "family": "amorphous insulators on GaN and silicon carbide", "design": {"channel": "GaN", "host": "Ta", "guest": "Zr", "share": 0.2, "nitrogen": 0}, "what": "one periodic stack of amorphous Ta₀.₈Zr₀.₂O₂.₄ and GaN(0001), with two interfaces", "formula": "Ga120Ta24Zr6H18N120O81", "method": "Quenched from the melt with the learned potential PET-MAD, and partly relaxed in r²SCAN with the channel's inner planes held. The barriers use this stack's line-up, HSE06 edges for the channel, and dielectric-dependent PBE0 edges for the vibrating glass. The channel is two mirrored halves, whose backs are capped with hydrogen and face each other across a gap.", "check_against_measurements": {"summary": "Barriers for holes were compared with 18 photoemission values from three groups, mostly of simple oxides on GaN. A change of insulator within one group's values was 0.63 eV off, against 1.03 eV for predicting no change, but among the metal oxides alone it was hardly better than predicting no change. Barriers for electrons failed the same check (1.6 eV off, no better than no change), and oxynitrides, the interface's own dipole and the other properties are unchecked.", "properties": {"barrier for holes": {"bar": "missed, with an error in a change of 0.63 eV, where 0.5 was allowed and predicting no change gives 1.03", "least_change_taken_as_resolved": "0.65 eV"}}, "failed": {"barrier for electrons": "an error in a change of 1.63 eV, against a bar of 0.50 and 1.60 for predicting no change"}}, "known_limit": "Against 12 measured cases on GaN and SiC, ten of this method's conduction edges were within about 0.8 eV, as often high as low. MgO's was about 3 eV too low, and that of an oxide of Al and Ti 1.5 eV too high. So a change in the barrier for electrons between insulators was no better than predicting none.", "caveats": ["By our own rule, a cell is partly crystallised if its cations' strongest Bragg peak is over half a perfect crystal's. Glassy ones have 0.15 to 0.4 of it, and some lie between.", "The hybrid's gaps of these glasses can miss those of real films by about 2 eV either way. Silica's is 9.9 eV against a measured 8.9 (Afanas'ev and Stesmans, 2000), and MgO's barriers on GaN are 2.3 eV for holes and 0.1 for electrons, against a measured 1.2 and 2.8 (Supardan and colleagues, 2019)."], "against_photoemission": "This very pair wasn't compared. In the check's Ta₂O₅ on GaN, the insulator's conduction edge over the channel's valence edge is 0.78 eV above one group's measured value, and the barrier for holes is 0.44 eV above one group's measured value. This design may miss by another amount.", "quench_ps": 14.4, "partly_crystallised": false, "strongest_bragg_peak_of_the_cations": 0.36, "barriers_ev": {"electrons": 1.411, "holes": 0.998}, "r2scan_gap_at_one_k_point_ev": 2.386, "largest_force_left_ev_angstrom": 0.259, "structure_from_learned_potential": {"lattice_angstrom": [[9.567, 5.524, 0.0], [-9.567, 5.524, 0.0], [0.0, 0.0, 45.451]], "sites_fractional": [["Ga", 0.002, 0.5049, 0.6172], ["Ga", 0.1686, 0.8382, 0.614], ["Ga", 0.0011, 0.0033, 0.616], ["Ga", 0.1657, 0.3375, 0.6189], ["Ga", 0.3343, 0.6686, 0.6158], ["Ga", 0.3353, 0.1721, 0.6152], ["Ga", 0.4995, 0.5034, 0.6174], ["Ga", 0.666, 0.836, 0.6162], ["Ga", 0.5019, 0.0053, 0.6173], ["Ga", 0.6658, 0.3411, 0.6204], ["Ga", 0.8351, 0.6691, 0.6175], ["Ga", 0.8342, 0.1732, 0.6174], ["N", 0.1681, 0.6691, 0.602], ["N", 0.3363, 0.0057, 0.6023], ["N", 0.1662, 0.1716, 0.6036], ["N", 0.3326, 0.5007, 0.6031], ["N", 0.5003, 0.8367, 0.603], ["N", 0.5035, 0.3401, 0.6026], ["N", 0.6674, 0.6682, 0.6033], ["N", 0.833, 0.0052, 0.6032], ["N", 0.6683, 0.1757, 0.6042], ["N", 0.8337, 0.5025, 0.6041], ["N", 0.9995, 0.8353, 0.6023], ["N", 0.002, 0.3382, 0.603], ["Ga", 0.1665, 0.666, 0.5596], ["Ga", 0.3344, 0.001, 0.5597], ["Ga", 0.1666, 0.1679, 0.5603], ["Ga", 0.333, 0.4994, 0.5603], ["Ga", 0.5, 0.8338, 0.5601], ["Ga", 0.5017, 0.3349, 0.5602], ["Ga", 0.6666, 0.6662, 0.5604], ["Ga", 0.8332, 0.0011, 0.5602], ["Ga", 0.6673, 0.1689, 0.561], ["Ga", 0.8329, 0.4996, 0.5609], ["Ga", 0.9993, 0.833, 0.5597], ["Ga", 0.0007, 0.3341, 0.5604], ["N", 0.0, 0.5, 0.5461], ["N", 0.1667, 0.8333, 0.5461], ["N", 0.0, 0.0, 0.5461], ["N", 0.1667, 0.3333, 0.5461], ["N", 0.3333, 0.6667, 0.5461], ["N", 0.3333, 0.1667, 0.5461], ["N", 0.5, 0.5, 0.5461], ["N", 0.6667, 0.8333, 0.5461], ["N", 0.5, 0.0, 0.5461], ["N", 0.6667, 0.3333, 0.5461], ["N", 0.8333, 0.6667, 0.5461], ["N", 0.8333, 0.1667, 0.5461], ["Ga", 0.0, 0.5, 0.503], ["Ga", 0.1667, 0.8333, 0.503], ["Ga", 0.0, 0.0, 0.503], ["Ga", 0.1667, 0.3333, 0.503], ["Ga", 0.3333, 0.6667, 0.503], ["Ga", 0.3333, 0.1667, 0.503], ["Ga", 0.5, 0.5, 0.503], ["Ga", 0.6667, 0.8333, 0.503], ["Ga", 0.5, 0.0, 0.503], ["Ga", 0.6667, 0.3333, 0.503], ["Ga", 0.8333, 0.6667, 0.503], ["Ga", 0.8333, 0.1667, 0.503], ["N", 0.1667, 0.6667, 0.4889], ["N", 0.3333, 1.0, 0.4889], ["N", 0.1667, 0.1667, 0.4889], ["N", 0.3333, 0.5, 0.4889], ["N", 0.5, 0.8333, 0.4889], ["N", 0.5, 0.3333, 0.4889], ["N", 0.6667, 0.6667, 0.4889], ["N", 0.8333, 1.0, 0.4889], ["N", 0.6667, 0.1667, 0.4889], ["N", 0.8333, 0.5, 0.4889], ["N", 0.0, 0.8333, 0.4889], ["N", 1.0, 0.3333, 0.4889], ["Ga", 0.1667, 0.6667, 0.4459], ["Ga", 0.3333, 1.0, 0.4459], ["Ga", 0.1667, 0.1667, 0.4459], ["Ga", 0.3333, 0.5, 0.4459], ["Ga", 0.5, 0.8333, 0.4459], ["Ga", 0.5, 0.3333, 0.4459], ["Ga", 0.6667, 0.6667, 0.4459], ["Ga", 0.8333, 1.0, 0.4459], ["Ga", 0.6667, 0.1667, 0.4459], ["Ga", 0.8333, 0.5, 0.4459], ["Ga", 0.0, 0.8333, 0.4459], ["Ga", 1.0, 0.3333, 0.4459], ["N", 0.0, 0.5, 0.4318], ["N", 0.1667, 0.8333, 0.4318], ["N", 0.0, 0.0, 0.4318], ["N", 0.1667, 0.3333, 0.4318], ["N", 0.3333, 0.6667, 0.4318], ["N", 0.3333, 0.1667, 0.4318], ["N", 0.5, 0.5, 0.4318], ["N", 0.6667, 0.8333, 0.4318], ["N", 0.5, 0.0, 0.4318], ["N", 0.6667, 0.3333, 0.4318], ["N", 0.8333, 0.6667, 0.4318], ["N", 0.8333, 0.1667, 0.4318], ["Ga", 0.0, 0.5, 0.3887], ["Ga", 0.1667, 0.8333, 0.3887], ["Ga", 0.0, 0.0, 0.3887], ["Ga", 0.1667, 0.3333, 0.3887], ["Ga", 0.3333, 0.6667, 0.3887], ["Ga", 0.3333, 0.1667, 0.3887], ["Ga", 0.5, 0.5, 0.3887], ["Ga", 0.6667, 0.8333, 0.3887], ["Ga", 0.5, 0.0, 0.3887], ["Ga", 0.6667, 0.3333, 0.3887], ["Ga", 0.8333, 0.6667, 0.3887], ["Ga", 0.8333, 0.1667, 0.3887], ["N", 0.1667, 0.6667, 0.3747], ["N", 0.3333, 1.0, 0.3747], ["N", 0.1667, 0.1667, 0.3747], ["N", 0.3333, 0.5, 0.3747], ["N", 0.5, 0.8333, 0.3747], ["N", 0.5, 0.3333, 0.3747], ["N", 0.6667, 0.6667, 0.3747], ["N", 0.8333, 1.0, 0.3747], ["N", 0.6667, 0.1667, 0.3747], ["N", 0.8333, 0.5, 0.3747], ["N", 0.0, 0.8333, 0.3747], ["N", 1.0, 0.3333, 0.3747], ["H", 0.3333, 1.0, 0.3522], ["H", 0.1667, 0.1667, 0.3522], ["H", 0.3333, 0.5, 0.3522], ["H", 0.5, 0.8333, 0.3522], ["H", 0.6667, 0.6667, 0.3522], ["H", 0.6667, 0.1667, 0.3522], ["H", 0.8333, 0.5, 0.3522], ["H", 0.0, 0.8333, 0.3522], ["H", 1.0, 0.3333, 0.3522], ["Ga", 0.9983, 0.4957, 0.0003], ["Ga", 0.1613, 0.8261, 0.9988], ["Ga", 0.0024, 0.0007, 0.0007], ["Ga", 0.161, 0.3255, 0.0004], ["Ga", 0.3285, 0.662, 0.9998], ["Ga", 0.3348, 0.171, 0.0012], ["Ga", 0.497, 0.4996, 0.0017], ["Ga", 0.6682, 0.8337, 0.0017], ["Ga", 0.4999, 0.9953, 0.9943], ["Ga", 0.6658, 0.3348, 0.9989], ["Ga", 0.8347, 0.6689, 0.0025], ["Ga", 0.8296, 0.1644, 0.0012], ["N", 0.1637, 0.6629, 0.0148], ["N", 0.3333, 0.997, 0.0104], ["N", 0.1668, 0.1656, 0.0158], ["N", 0.3279, 0.4952, 0.0135], ["N", 0.4965, 0.8315, 0.0126], ["N", 0.5028, 0.3357, 0.015], ["N", 0.6656, 0.667, 0.0153], ["N", 0.8363, 0.0017, 0.0149], ["N", 0.6591, 0.1634, 0.0123], ["N", 0.8334, 0.4987, 0.0139], ["N", 0.0014, 0.8336, 0.0145], ["N", 0.9968, 0.3302, 0.0148], ["Ga", 0.1661, 0.6661, 0.0571], ["Ga", 0.3339, 0.9991, 0.0556], ["Ga", 0.1666, 0.1667, 0.0578], ["Ga", 0.3322, 0.4993, 0.0569], ["Ga", 0.4992, 0.8338, 0.0563], ["Ga", 0.5009, 0.3338, 0.0574], ["Ga", 0.6666, 0.667, 0.0578], ["Ga", 0.8345, 0.0007, 0.0575], ["Ga", 0.6646, 0.1658, 0.0561], ["Ga", 0.8334, 0.4992, 0.057], ["Ga", 0.001, 0.8339, 0.0573], ["Ga", 0.9999, 0.3331, 0.0573], ["N", 0.0, 0.5, 0.0712], ["N", 0.1667, 0.8333, 0.0712], ["N", 0.0, 0.0, 0.0712], ["N", 0.1667, 0.3333, 0.0712], ["N", 0.3333, 0.6667, 0.0712], ["N", 0.3333, 0.1667, 0.0712], ["N", 0.5, 0.5, 0.0712], ["N", 0.6667, 0.8333, 0.0712], ["N", 0.5, 0.0, 0.0712], ["N", 0.6667, 0.3333, 0.0712], ["N", 0.8333, 0.6667, 0.0712], ["N", 0.8333, 0.1667, 0.0712], ["Ga", 0.0, 0.5, 0.1143], ["Ga", 0.1667, 0.8333, 0.1143], ["Ga", 0.0, 0.0, 0.1143], ["Ga", 0.1667, 0.3333, 0.1143], ["Ga", 0.3333, 0.6667, 0.1143], ["Ga", 0.3333, 0.1667, 0.1143], ["Ga", 0.5, 0.5, 0.1143], ["Ga", 0.6667, 0.8333, 0.1143], ["Ga", 0.5, 0.0, 0.1143], ["Ga", 0.6667, 0.3333, 0.1143], ["Ga", 0.8333, 0.6667, 0.1143], ["Ga", 0.8333, 0.1667, 0.1143], ["N", 0.1667, 0.6667, 0.1284], ["N", 0.3333, 1.0, 0.1284], ["N", 0.1667, 0.1667, 0.1284], ["N", 0.3333, 0.5, 0.1284], ["N", 0.5, 0.8333, 0.1284], ["N", 0.5, 0.3333, 0.1284], ["N", 0.6667, 0.6667, 0.1284], ["N", 0.8333, 1.0, 0.1284], ["N", 0.6667, 0.1667, 0.1284], ["N", 0.8333, 0.5, 0.1284], ["N", 0.0, 0.8333, 0.1284], ["N", 1.0, 0.3333, 0.1284], ["Ga", 0.1667, 0.6667, 0.1714], ["Ga", 0.3333, 1.0, 0.1714], ["Ga", 0.1667, 0.1667, 0.1714], ["Ga", 0.3333, 0.5, 0.1714], ["Ga", 0.5, 0.8333, 0.1714], ["Ga", 0.5, 0.3333, 0.1714], ["Ga", 0.6667, 0.6667, 0.1714], ["Ga", 0.8333, 1.0, 0.1714], ["Ga", 0.6667, 0.1667, 0.1714], ["Ga", 0.8333, 0.5, 0.1714], ["Ga", 0.0, 0.8333, 0.1714], ["Ga", 1.0, 0.3333, 0.1714], ["N", 0.0, 0.5, 0.1855], ["N", 0.1667, 0.8333, 0.1855], ["N", 0.0, 0.0, 0.1855], ["N", 0.1667, 0.3333, 0.1855], ["N", 0.3333, 0.6667, 0.1855], ["N", 0.3333, 0.1667, 0.1855], ["N", 0.5, 0.5, 0.1855], ["N", 0.6667, 0.8333, 0.1855], ["N", 0.5, 0.0, 0.1855], ["N", 0.6667, 0.3333, 0.1855], ["N", 0.8333, 0.6667, 0.1855], ["N", 0.8333, 0.1667, 0.1855], ["Ga", 0.0, 0.5, 0.2286], ["Ga", 0.1667, 0.8333, 0.2286], ["Ga", 0.0, 0.0, 0.2286], ["Ga", 0.1667, 0.3333, 0.2286], ["Ga", 0.3333, 0.6667, 0.2286], ["Ga", 0.3333, 0.1667, 0.2286], ["Ga", 0.5, 0.5, 0.2286], ["Ga", 0.6667, 0.8333, 0.2286], ["Ga", 0.5, 0.0, 0.2286], ["Ga", 0.6667, 0.3333, 0.2286], ["Ga", 0.8333, 0.6667, 0.2286], ["Ga", 0.8333, 0.1667, 0.2286], ["N", 0.1667, 0.6667, 0.2427], ["N", 0.3333, 1.0, 0.2427], ["N", 0.1667, 0.1667, 0.2427], ["N", 0.3333, 0.5, 0.2427], ["N", 0.5, 0.8333, 0.2427], ["N", 0.5, 0.3333, 0.2427], ["N", 0.6667, 0.6667, 0.2427], ["N", 0.8333, 1.0, 0.2427], ["N", 0.6667, 0.1667, 0.2427], ["N", 0.8333, 0.5, 0.2427], ["N", 0.0, 0.8333, 0.2427], ["N", 1.0, 0.3333, 0.2427], ["H", 0.3333, 1.0, 0.2651], ["H", 0.1667, 0.1667, 0.2651], ["H", 0.3333, 0.5, 0.2651], ["H", 0.5, 0.8333, 0.2651], ["H", 0.6667, 0.6667, 0.2651], ["H", 0.6667, 0.1667, 0.2651], ["H", 0.8333, 0.5, 0.2651], ["H", 0.0, 0.8333, 0.2651], ["H", 1.0, 0.3333, 0.2651], ["O", 0.0111, 0.1695, 0.8028], ["O", 0.6657, 0.3725, 0.9583], ["Ta", 0.1938, 0.7044, 0.6789], ["O", 0.512, 0.7825, 0.859], ["Ta", 0.4351, 0.6622, 0.7598], ["O", 0.4447, 0.1586, 0.7059], ["Zr", 0.966, 0.5343, 0.807], ["O", 0.8141, 0.1725, 0.9603], ["O", 0.5222, 0.2153, 0.9037], ["Ta", 0.342, 0.7664, 0.8665], ["Ta", 0.8825, 0.6418, 0.8761], ["Ta", 0.8356, 0.8508, 0.6768], ["O", 0.0772, 0.0179, 0.8375], ["O", 0.9817, 0.2457, 0.7182], ["O", 0.9877, 0.403, 0.8316], ["O", 0.8358, 0.9661, 0.7076], ["O", 0.311, 0.7776, 0.9096], ["Ta", 0.9045, 0.2032, 0.8294], ["O", 0.3446, 0.3562, 0.7035], ["O", 0.0417, 0.01, 0.9613], ["O", 0.1231, 0.456, 0.9135], ["O", 0.9025, 0.1095, 0.9159], ["O", 0.8314, 0.7423, 0.712], ["O", 0.5197, 0.5315, 0.9611], ["Zr", 0.0729, 0.5521, 0.741], ["O", 0.0121, 0.5206, 0.6581], ["O", 0.1687, 0.5199, 0.7006], ["O", 0.4777, 0.0222, 0.8042], ["O", 0.6794, 0.8237, 0.6564], ["O", 0.6548, 0.3791, 0.6608], ["O", 0.2343, 0.2874, 0.9104], ["O", 0.9933, 0.9524, 0.7669], ["O", 0.3123, 0.3749, 0.8477], ["O", 0.2289, 0.5718, 0.8654], ["Ta", 0.4291, 0.0132, 0.9135], ["O", 0.6337, 0.2408, 0.7632], ["O", 0.9909, 0.9796, 0.6561], ["Ta", 0.8229, 0.8817, 0.7451], ["O", 0.4742, 0.5003, 0.6584], ["O", 0.5223, 0.0136, 0.6566], ["O", 0.8629, 0.5731, 0.747], ["O", 0.0487, 0.2366, 0.8652], ["O", 0.0835, 0.0242, 0.9002], ["O", 0.5987, 0.5869, 0.8443], ["Ta", 0.9682, 0.0102, 0.8701], ["O", 0.3234, 0.6528, 0.6569], ["O", 0.1856, 0.8296, 0.6537], ["Zr", 0.8344, 0.5598, 0.6962], ["O", 0.7814, 0.1824, 0.7971], ["O", 0.1316, 0.7637, 0.9599], ["O", 0.3334, 0.8206, 0.7052], ["O", 0.45, 0.6331, 0.7151], ["O", 0.2627, 0.7765, 0.8294], ["O", 0.5545, 0.4692, 0.7736], ["O", 0.6735, 0.844, 0.9057], ["O", 0.8201, 0.6683, 0.9618], ["O", 0.7984, 0.0217, 0.7605], ["Ta", 0.1552, 0.6412, 0.9363], ["O", 0.4233, 0.5863, 0.7964], ["O", 0.3361, 0.2244, 0.9631], ["Ta", 0.1235, 0.0779, 0.7972], ["O", 0.8542, 0.8059, 0.8711], ["O", 0.8628, 0.2086, 0.6572], ["Ta", 0.4759, 0.3135, 0.6841], ["O", 0.3889, 0.9636, 0.8732], ["Ta", 0.6948, 0.2624, 0.8858], ["Ta", 0.9803, 0.2967, 0.9354], ["O", 0.6953, 0.8772, 0.9628], ["Ta", 0.1869, 0.1311, 0.9369], ["Ta", 0.3, 0.8594, 0.7928], ["O", 0.7088, 0.2053, 0.8464], ["O", 0.3601, 0.2039, 0.6544], ["Ta", 0.3431, 0.5104, 0.6859], ["O", 0.2796, 0.2461, 0.7924], ["O", 0.6369, 0.4365, 0.7154], ["Ta", 0.9899, 0.338, 0.6836], ["O", 0.4287, 0.5521, 0.8939], ["O", 0.9645, 0.6626, 0.8394], ["O", 0.7577, 0.4469, 0.8715], ["O", 0.6744, 0.0994, 0.7182], ["O", 0.6989, 0.5962, 0.9034], ["O", 0.2912, 0.6415, 0.9599], ["O", 0.1241, 0.6855, 0.7783], ["Zr", 0.8188, 0.2018, 0.7483], ["O", 0.2202, 0.9701, 0.7887], ["O", 0.6454, 0.7442, 0.7566], ["Zr", 0.4987, 0.0155, 0.698], ["Ta", 0.6174, 0.2085, 0.8082], ["O", 0.413, 0.8192, 0.766], ["Ta", 0.7114, 0.9909, 0.9317], ["Zr", 0.452, 0.4324, 0.8151], ["O", 0.9542, 0.4029, 0.7682], ["Ta", 0.6672, 0.53, 0.9435], ["O", 0.6328, 0.0649, 0.9015], ["O", 0.0509, 0.6777, 0.7065], ["O", 0.1585, 0.3595, 0.6601], ["O", 0.8393, 0.6806, 0.6588], ["O", 0.7625, 0.4353, 0.7996], ["O", 0.279, 0.0208, 0.9284], ["Ta", 0.6829, 0.4333, 0.7576], ["O", 0.8468, 0.3229, 0.9096], ["O", 0.2437, 0.5446, 0.7533], ["O", 0.001, 0.4696, 0.9589], ["O", 0.8858, 0.4059, 0.7084], ["Ta", 0.226, 0.4003, 0.88], ["O", 0.5144, 0.2841, 0.8226], ["O", 0.5196, 0.9887, 0.9512], ["Ta", 0.5963, 0.6791, 0.8786], ["O", 0.1092, 0.2793, 0.9606], ["O", 0.0114, 0.6559, 0.9029], ["O", 0.8202, 0.0306, 0.8506]]}, "structure_after_r2scan": {"lattice_angstrom": [[9.567, 5.524, 0.0], [-9.567, 5.524, 0.0], [0.0, 0.0, 45.451]], "sites_fractional": [["Ga", 0.0033, 0.5044, 0.6172], ["Ga", 0.1702, 0.8371, 0.6148], ["Ga", 0.0034, 0.0028, 0.616], ["Ga", 0.1677, 0.3369, 0.6185], ["Ga", 0.3364, 0.6679, 0.6159], ["Ga", 0.3386, 0.1715, 0.6163], ["Ga", 0.5017, 0.5029, 0.6169], ["Ga", 0.6689, 0.8354, 0.6167], ["Ga", 0.504, 0.0043, 0.6176], ["Ga", 0.6687, 0.3411, 0.6196], ["Ga", 0.8368, 0.6687, 0.6155], ["Ga", 0.8357, 0.1721, 0.6174], ["N", 0.17, 0.6685, 0.6023], ["N", 0.3379, 0.0046, 0.6028], ["N", 0.1699, 0.1713, 0.604], ["N", 0.3343, 0.5003, 0.603], ["N", 0.5029, 0.836, 0.6033], ["N", 0.5051, 0.3393, 0.6027], ["N", 0.6686, 0.6681, 0.6028], ["N", 0.8354, 0.0047, 0.6033], ["N", 0.6697, 0.1746, 0.6042], ["N", 0.8358, 0.5016, 0.6033], ["N", 0.003, 0.836, 0.602], ["N", 0.0038, 0.3379, 0.6031], ["Ga", 0.1667, 0.6661, 0.5598], ["Ga", 0.3345, 0.0009, 0.56], ["Ga", 0.1673, 0.1679, 0.5605], ["Ga", 0.3331, 0.4995, 0.5602], ["Ga", 0.5004, 0.8338, 0.5603], ["Ga", 0.5016, 0.3346, 0.5602], ["Ga", 0.6665, 0.6665, 0.5601], ["Ga", 0.8334, 0.0009, 0.5603], ["Ga", 0.6673, 0.1685, 0.5609], ["Ga", 0.8332, 0.4993, 0.5604], ["Ga", 0.0003, 0.8335, 0.5595], ["Ga", 0.0009, 0.3341, 0.5605], ["N", 0.0, 0.5, 0.5461], ["N", 0.1667, 0.8333, 0.5461], ["N", 0.0, 0.0, 0.5461], ["N", 0.1667, 0.3333, 0.5461], ["N", 0.3333, 0.6667, 0.5461], ["N", 0.3333, 0.1667, 0.5461], ["N", 0.5, 0.5, 0.5461], ["N", 0.6667, 0.8333, 0.5461], ["N", 0.5, 0.0, 0.5461], ["N", 0.6667, 0.3333, 0.5461], ["N", 0.8333, 0.6667, 0.5461], ["N", 0.8333, 0.1667, 0.5461], ["Ga", 0.0, 0.5, 0.503], ["Ga", 0.1667, 0.8333, 0.503], ["Ga", 0.0, 0.0, 0.503], ["Ga", 0.1667, 0.3333, 0.503], ["Ga", 0.3333, 0.6667, 0.503], ["Ga", 0.3333, 0.1667, 0.503], ["Ga", 0.5, 0.5, 0.503], ["Ga", 0.6667, 0.8333, 0.503], ["Ga", 0.5, 0.0, 0.503], ["Ga", 0.6667, 0.3333, 0.503], ["Ga", 0.8333, 0.6667, 0.503], ["Ga", 0.8333, 0.1667, 0.503], ["N", 0.1667, 0.6667, 0.4889], ["N", 0.3333, 1.0, 0.4889], ["N", 0.1667, 0.1667, 0.4889], ["N", 0.3333, 0.5, 0.4889], ["N", 0.5, 0.8333, 0.4889], ["N", 0.5, 0.3333, 0.4889], ["N", 0.6667, 0.6667, 0.4889], ["N", 0.8333, 1.0, 0.4889], ["N", 0.6667, 0.1667, 0.4889], ["N", 0.8333, 0.5, 0.4889], ["N", 0.0, 0.8333, 0.4889], ["N", 1.0, 0.3333, 0.4889], ["Ga", 0.1667, 0.6667, 0.4459], ["Ga", 0.3333, 1.0, 0.4459], ["Ga", 0.1667, 0.1667, 0.4459], ["Ga", 0.3333, 0.5, 0.4459], ["Ga", 0.5, 0.8333, 0.4459], ["Ga", 0.5, 0.3333, 0.4459], ["Ga", 0.6667, 0.6667, 0.4459], ["Ga", 0.8333, 1.0, 0.4459], ["Ga", 0.6667, 0.1667, 0.4459], ["Ga", 0.8333, 0.5, 0.4459], ["Ga", 0.0, 0.8333, 0.4459], ["Ga", 1.0, 0.3333, 0.4459], ["N", 0.0, 0.5, 0.4318], ["N", 0.1667, 0.8333, 0.4318], ["N", 0.0, 0.0, 0.4318], ["N", 0.1667, 0.3333, 0.4318], ["N", 0.3333, 0.6667, 0.4318], ["N", 0.3333, 0.1667, 0.4318], ["N", 0.5, 0.5, 0.4318], ["N", 0.6667, 0.8333, 0.4318], ["N", 0.5, 0.0, 0.4318], ["N", 0.6667, 0.3333, 0.4318], ["N", 0.8333, 0.6667, 0.4318], ["N", 0.8333, 0.1667, 0.4318], ["Ga", 0.0, 0.5, 0.3887], ["Ga", 0.1667, 0.8333, 0.3887], ["Ga", 0.0, 0.0, 0.3887], ["Ga", 0.1667, 0.3333, 0.3887], ["Ga", 0.3333, 0.6667, 0.3887], ["Ga", 0.3333, 0.1667, 0.3887], ["Ga", 0.5, 0.5, 0.3887], ["Ga", 0.6667, 0.8333, 0.3887], ["Ga", 0.5, 0.0, 0.3887], ["Ga", 0.6667, 0.3333, 0.3887], ["Ga", 0.8333, 0.6667, 0.3887], ["Ga", 0.8333, 0.1667, 0.3887], ["N", 0.1667, 0.6667, 0.3747], ["N", 0.3333, 1.0, 0.3747], ["N", 0.1667, 0.1667, 0.3747], ["N", 0.3333, 0.5, 0.3747], ["N", 0.5, 0.8333, 0.3747], ["N", 0.5, 0.3333, 0.3747], ["N", 0.6667, 0.6667, 0.3747], ["N", 0.8333, 1.0, 0.3747], ["N", 0.6667, 0.1667, 0.3747], ["N", 0.8333, 0.5, 0.3747], ["N", 0.0, 0.8333, 0.3747], ["N", 1.0, 0.3333, 0.3747], ["H", 0.3333, 1.0, 0.3522], ["H", 0.1667, 0.1667, 0.3522], ["H", 0.3333, 0.5, 0.3522], ["H", 0.5, 0.8333, 0.3522], ["H", 0.6667, 0.6667, 0.3522], ["H", 0.6667, 0.1667, 0.3522], ["H", 0.8333, 0.5, 0.3522], ["H", 0.0, 0.8333, 0.3522], ["H", 1.0, 0.3333, 0.3522], ["Ga", 0.9972, 0.4952, 0.0014], ["Ga", 0.1608, 0.8248, 0.999], ["Ga", 0.9958, 0.9973, 0.9991], ["Ga", 0.1613, 0.3243, 0.0007], ["Ga", 0.3285, 0.6618, 0.0002], ["Ga", 0.3268, 0.1637, 0.0012], ["Ga", 0.4958, 0.4965, 0.001], ["Ga", 0.6642, 0.8322, 0.0002], ["Ga", 0.4932, 0.9957, 0.9981], ["Ga", 0.6638, 0.3305, 0.0006], ["Ga", 0.8307, 0.6652, 0.0017], ["Ga", 0.8288, 0.1613, 0.0011], ["N", 0.1629, 0.662, 0.015], ["N", 0.3269, 0.9944, 0.0131], ["N", 0.1595, 0.1602, 0.0156], ["N", 0.3284, 0.4945, 0.0136], ["N", 0.4955, 0.8307, 0.0132], ["N", 0.4966, 0.3297, 0.0145], ["N", 0.6627, 0.6653, 0.0146], ["N", 0.8308, 0.9966, 0.0147], ["N", 0.6604, 0.1618, 0.0133], ["N", 0.8317, 0.4975, 0.0145], ["N", 0.9983, 0.8316, 0.0135], ["N", 0.9961, 0.3288, 0.0148], ["Ga", 0.1663, 0.6665, 0.0573], ["Ga", 0.3324, 0.9989, 0.0564], ["Ga", 0.1654, 0.1657, 0.0576], ["Ga", 0.3324, 0.4992, 0.0569], ["Ga", 0.4996, 0.8335, 0.0565], ["Ga", 0.4996, 0.3329, 0.0572], ["Ga", 0.6662, 0.6671, 0.0573], ["Ga", 0.8337, 0.9997, 0.0572], ["Ga", 0.6654, 0.1657, 0.0567], ["Ga", 0.8334, 0.4997, 0.0573], ["Ga", 0.0006, 0.834, 0.0567], ["Ga", 0.9997, 0.3327, 0.0573], ["N", 0.0, 0.5, 0.0712], ["N", 0.1667, 0.8333, 0.0712], ["N", 0.0, 0.0, 0.0712], ["N", 0.1667, 0.3333, 0.0712], ["N", 0.3333, 0.6667, 0.0712], ["N", 0.3333, 0.1667, 0.0712], ["N", 0.5, 0.5, 0.0712], ["N", 0.6667, 0.8333, 0.0712], ["N", 0.5, 0.0, 0.0712], ["N", 0.6667, 0.3333, 0.0712], ["N", 0.8333, 0.6667, 0.0712], ["N", 0.8333, 0.1667, 0.0712], ["Ga", 0.0, 0.5, 0.1143], ["Ga", 0.1667, 0.8333, 0.1143], ["Ga", 0.0, 0.0, 0.1143], ["Ga", 0.1667, 0.3333, 0.1143], ["Ga", 0.3333, 0.6667, 0.1143], ["Ga", 0.3333, 0.1667, 0.1143], ["Ga", 0.5, 0.5, 0.1143], ["Ga", 0.6667, 0.8333, 0.1143], ["Ga", 0.5, 0.0, 0.1143], ["Ga", 0.6667, 0.3333, 0.1143], ["Ga", 0.8333, 0.6667, 0.1143], ["Ga", 0.8333, 0.1667, 0.1143], ["N", 0.1667, 0.6667, 0.1284], ["N", 0.3333, 1.0, 0.1284], ["N", 0.1667, 0.1667, 0.1284], ["N", 0.3333, 0.5, 0.1284], ["N", 0.5, 0.8333, 0.1284], ["N", 0.5, 0.3333, 0.1284], ["N", 0.6667, 0.6667, 0.1284], ["N", 0.8333, 1.0, 0.1284], ["N", 0.6667, 0.1667, 0.1284], ["N", 0.8333, 0.5, 0.1284], ["N", 0.0, 0.8333, 0.1284], ["N", 1.0, 0.3333, 0.1284], ["Ga", 0.1667, 0.6667, 0.1714], ["Ga", 0.3333, 1.0, 0.1714], ["Ga", 0.1667, 0.1667, 0.1714], ["Ga", 0.3333, 0.5, 0.1714], ["Ga", 0.5, 0.8333, 0.1714], ["Ga", 0.5, 0.3333, 0.1714], ["Ga", 0.6667, 0.6667, 0.1714], ["Ga", 0.8333, 1.0, 0.1714], ["Ga", 0.6667, 0.1667, 0.1714], ["Ga", 0.8333, 0.5, 0.1714], ["Ga", 0.0, 0.8333, 0.1714], ["Ga", 1.0, 0.3333, 0.1714], ["N", 0.0, 0.5, 0.1855], ["N", 0.1667, 0.8333, 0.1855], ["N", 0.0, 0.0, 0.1855], ["N", 0.1667, 0.3333, 0.1855], ["N", 0.3333, 0.6667, 0.1855], ["N", 0.3333, 0.1667, 0.1855], ["N", 0.5, 0.5, 0.1855], ["N", 0.6667, 0.8333, 0.1855], ["N", 0.5, 0.0, 0.1855], ["N", 0.6667, 0.3333, 0.1855], ["N", 0.8333, 0.6667, 0.1855], ["N", 0.8333, 0.1667, 0.1855], ["Ga", 0.0, 0.5, 0.2286], ["Ga", 0.1667, 0.8333, 0.2286], ["Ga", 0.0, 0.0, 0.2286], ["Ga", 0.1667, 0.3333, 0.2286], ["Ga", 0.3333, 0.6667, 0.2286], ["Ga", 0.3333, 0.1667, 0.2286], ["Ga", 0.5, 0.5, 0.2286], ["Ga", 0.6667, 0.8333, 0.2286], ["Ga", 0.5, 0.0, 0.2286], ["Ga", 0.6667, 0.3333, 0.2286], ["Ga", 0.8333, 0.6667, 0.2286], ["Ga", 0.8333, 0.1667, 0.2286], ["N", 0.1667, 0.6667, 0.2427], ["N", 0.3333, 1.0, 0.2427], ["N", 0.1667, 0.1667, 0.2427], ["N", 0.3333, 0.5, 0.2427], ["N", 0.5, 0.8333, 0.2427], ["N", 0.5, 0.3333, 0.2427], ["N", 0.6667, 0.6667, 0.2427], ["N", 0.8333, 1.0, 0.2427], ["N", 0.6667, 0.1667, 0.2427], ["N", 0.8333, 0.5, 0.2427], ["N", 0.0, 0.8333, 0.2427], ["N", 1.0, 0.3333, 0.2427], ["H", 0.3333, 1.0, 0.2651], ["H", 0.1667, 0.1667, 0.2651], ["H", 0.3333, 0.5, 0.2651], ["H", 0.5, 0.8333, 0.2651], ["H", 0.6667, 0.6667, 0.2651], ["H", 0.6667, 0.1667, 0.2651], ["H", 0.8333, 0.5, 0.2651], ["H", 0.0, 0.8333, 0.2651], ["H", 1.0, 0.3333, 0.2651], ["O", 0.0338, 0.1527, 0.8033], ["O", 0.6698, 0.358, 0.9602], ["Ta", 0.2003, 0.7011, 0.6795], ["O", 0.5499, 0.7847, 0.8627], ["Ta", 0.4486, 0.6416, 0.7591], ["O", 0.4678, 0.1614, 0.7072], ["Zr", 0.9733, 0.5285, 0.8032], ["O", 0.8337, 0.1611, 0.9606], ["O", 0.5487, 0.2018, 0.91], ["Ta", 0.385, 0.7863, 0.8682], ["Ta", 0.8788, 0.582, 0.876], ["Ta", 0.8447, 0.8434, 0.6761], ["O", 0.0852, 0.9768, 0.8356], ["O", 0.9874, 0.2333, 0.7166], ["O", 0.014, 0.3988, 0.8232], ["O", 0.8495, 0.9515, 0.7086], ["O", 0.3124, 0.7909, 0.9091], ["Ta", 0.9359, 0.2031, 0.8288], ["O", 0.3607, 0.3553, 0.7039], ["O", 0.9883, 0.9981, 0.958], ["O", 0.1425, 0.4661, 0.9153], ["O", 0.9719, 0.1451, 0.9175], ["O", 0.8454, 0.7267, 0.7103], ["O", 0.5143, 0.5052, 0.9603], ["Zr", 0.0887, 0.545, 0.7413], ["O", 0.0088, 0.5182, 0.6584], ["O", 0.1737, 0.5136, 0.6999], ["O", 0.5045, 0.0103, 0.802], ["O", 0.688, 0.821, 0.6567], ["O", 0.6683, 0.3817, 0.6604], ["O", 0.2489, 0.2829, 0.9084], ["O", 0.0074, 0.9296, 0.7668], ["O", 0.3245, 0.3697, 0.8476], ["O", 0.2697, 0.5907, 0.8684], ["Ta", 0.4172, 0.0072, 0.9196], ["O", 0.6566, 0.2282, 0.7629], ["O", 0.9979, 0.9781, 0.6561], ["Ta", 0.8358, 0.8599, 0.745], ["O", 0.4806, 0.498, 0.6578], ["O", 0.5254, 0.0083, 0.6569], ["O", 0.8921, 0.5756, 0.759], ["O", 0.064, 0.2763, 0.8641], ["O", 0.0615, 0.9928, 0.8985], ["O", 0.5999, 0.5592, 0.8437], ["Ta", 0.9511, 0.9358, 0.8665], ["O", 0.327, 0.6501, 0.657], ["O", 0.1861, 0.8236, 0.6545], ["Zr", 0.8465, 0.5497, 0.6908], ["O", 0.8038, 0.1694, 0.7968], ["O", 0.1383, 0.7716, 0.9595], ["O", 0.3366, 0.818, 0.7064], ["O", 0.4604, 0.6306, 0.7132], ["O", 0.3011, 0.7951, 0.8324], ["O", 0.5728, 0.4431, 0.7744], ["O", 0.7686, 0.8528, 0.901], ["O", 0.8095, 0.6508, 0.9612], ["O", 0.8118, 0.9985, 0.7614], ["Ta", 0.1636, 0.6474, 0.9363], ["O", 0.4352, 0.5578, 0.7948], ["O", 0.2931, 0.1785, 0.9629], ["Ta", 0.1368, 0.0519, 0.7967], ["O", 0.848, 0.7394, 0.8631], ["O", 0.8631, 0.2036, 0.6572], ["Ta", 0.4911, 0.3113, 0.6851], ["O", 0.4691, 0.9895, 0.8773], ["Ta", 0.6916, 0.2009, 0.8875], ["Ta", 0.9943, 0.3141, 0.937], ["O", 0.6784, 0.8604, 0.9602], ["Ta", 0.1577, 0.1263, 0.9335], ["Ta", 0.326, 0.8493, 0.7931], ["O", 0.7289, 0.1759, 0.8464], ["O", 0.3751, 0.2003, 0.6555], ["Ta", 0.3496, 0.5037, 0.6853], ["O", 0.294, 0.2217, 0.7926], ["O", 0.6638, 0.4375, 0.7156], ["Ta", 0.993, 0.3302, 0.6835], ["O", 0.4578, 0.5475, 0.8952], ["O", 0.9828, 0.6249, 0.8415], ["O", 0.7541, 0.393, 0.872], ["O", 0.6823, 0.0752, 0.7186], ["O", 0.7111, 0.5689, 0.9024], ["O", 0.2986, 0.648, 0.9603], ["O", 0.1546, 0.674, 0.7793], ["Zr", 0.8271, 0.1784, 0.7491], ["O", 0.2433, 0.9553, 0.7871], ["O", 0.6583, 0.7186, 0.7558], ["Zr", 0.5088, 0.0083, 0.6986], ["Ta", 0.6403, 0.1968, 0.8094], ["O", 0.4364, 0.8012, 0.7669], ["Ta", 0.7905, 0.9834, 0.9312], ["Zr", 0.458, 0.4004, 0.8146], ["O", 0.9621, 0.3859, 0.7646], ["Ta", 0.6631, 0.5052, 0.9428], ["O", 0.6748, 0.0368, 0.9109], ["O", 0.0551, 0.6666, 0.7074], ["O", 0.1635, 0.3548, 0.6598], ["O", 0.8476, 0.6776, 0.6563], ["O", 0.7667, 0.4062, 0.802], ["O", 0.2658, 0.0262, 0.9215], ["Ta", 0.7081, 0.4217, 0.7577], ["O", 0.8533, 0.3004, 0.9094], ["O", 0.2569, 0.5287, 0.7519], ["O", 0.0066, 0.4767, 0.9602], ["O", 0.8907, 0.399, 0.7079], ["Ta", 0.2415, 0.4054, 0.879], ["O", 0.5236, 0.2559, 0.8251], ["O", 0.4685, 0.9937, 0.9579], ["Ta", 0.6201, 0.661, 0.8769], ["O", 0.1267, 0.2881, 0.9608], ["O", 0.0064, 0.6217, 0.9054], ["O", 0.8592, 0.0229, 0.851]]}, "definitions": "The barrier for holes is the channel's valence edge less the insulator's, and that for electrons is the insulator's conduction edge less the channel's. By our own rule, the glass's valence edge passes over one filled level for every 20 anions, which in oxides usually puts it 0.2 to 0.7 eV under the highest, and with nitrogen can put it further. Its conduction edge passes over up to as many empty levels that are spread over fewer than ten atoms.", "run_times": ["r²SCAN and HSE06 on the channel's crystal (4 atoms): 11 s on 16 vCPUs (Intel Xeon).", "melt, quench and vibrations of the glass with PET-MAD, 6 runs (102 atoms): 1,715 to 2,335 s each on 4 vCPUs (AMD EPYC).", "r²SCAN relaxation of the glass in the DFT code, 6 runs (102 atoms): 155 to 706 s each on 16 vCPUs (AMD EPYC, Intel Xeon).", "levels of the glass in the DFT code, once with HSE06 and twice with dielectric-dependent PBE0, 6 runs (102 atoms): 249 to 494 s each on 16 vCPUs (AMD EPYC, Intel Xeon).", "melt and quench of the insulator on the channel with PET-MAD, 10 runs (279 atoms): 646 to 1,707 s each on 16 vCPUs (AMD EPYC, Intel Xeon).", "r²SCAN relaxation of the stack in the DFT code, 10 runs (369 atoms): 388 to 2,560 s each on 16 vCPUs (AMD EPYC, Intel Xeon)."]}